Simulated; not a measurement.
{"series": "Core levels after adsorption of H2S and the thiols, RSH, on bare Ir(111)", "what_changes": "the group R", "about": "These values are gathered from the members' own records, and the series may have further members that aren't given here. A pair of members is compared in the methods that have both. The methods disagree on it if two put it in opposite orders, each by more than any stated margin, and it's otherwise too close to tell if one is within that margin. Signs are counted likewise. A percentage is null where the mean size is within the margin. Agreement between methods doesn't show that they're right.", "quantities": [{"quantity": "S 2p3/2 binding energy from the Fermi level, in eV", "methods_and_checks": ["Plane-wave PAW DFT in VASP 6.6.1, as the difference of total energies with and without a core hole, corrected on a surface for the hole's periodic images. Each functional takes the same structure, which r²SCAN+rVV10 in our DFT code relaxed, mostly from a learned potential's proposal. Each element's binding energies are tied to one measured line, so the functionals' agreement on their size shows little, and it's their changes between members that test them. The runs have a frozen core, and on our test molecules r²SCAN's 2p shifts of Al, Si, P and S were on average 6 to 7% larger than all-electron PySCF's, by up to 0.6 eV, and some metals' were off by as large a share or more. A small shift whose initial- and final-state parts nearly cancel can be off by a larger one. A member with unlike atoms of an element gives the sort that its note names. Unless the quantity names an element, that atom can be of another element from one member to the next, as the one that binds comes first. Outside metals each face has its own zero, its vacuum level, so a change of binding energy between faces includes that of their potentials, and spectra wouldn't show it as it stands. Members can differ in their site and coverage, and their own records have the known errors."], "members": [{"member": "H2S", "note": "2p3/2 of S in H2S, bonded to 2 H, and to Ir of the surface", "r²SCAN": 163.95, "RPBE": 163.92, "PBEsol": 163.85}, {"member": "MeSH", "note": "2p3/2 of S in MeSH, bonded to H and C, and to Ir of the surface; its sort is unchecked against measurements", "r²SCAN": 163.73, "RPBE": 163.73, "PBEsol": 163.67}, {"member": "EtSH", "note": "2p3/2 of S in EtSH, bonded to H and C, and to Ir of the surface; its sort is unchecked against measurements", "r²SCAN": 163.56, "RPBE": 163.57, "PBEsol": 163.53}, {"member": "BuSH", "note": "2p3/2 of S in BuSH, bonded to H and C, and to Ir of the surface; its sort is unchecked against measurements", "r²SCAN": 163.59, "RPBE": 163.6, "PBEsol": 163.55}], "agreement": {"margin": 0.1, "all methods": {"on_each_member's_sign": {"agree": 4, "disagree": 0}, "on_each_pair's_order": {"agree": 5, "disagree": 0, "too_close_to_tell": 1}}, "RPBE against r²SCAN": {"on_each_member's_sign": {"agree": 4, "disagree": 0}, "on_each_pair's_order": {"agree": 5, "disagree": 0, "too_close_to_tell": 1}, "mean_difference": -0.0025, "mean_absolute_difference_as_percent_of_the_mean_size": 0.0, "mean_absolute_difference_in_changes_between_members_as_percent_of_their_mean_size": 9.9}, "PBEsol against r²SCAN": {"on_each_member's_sign": {"agree": 4, "disagree": 0}, "on_each_pair's_order": {"agree": 5, "disagree": 0, "too_close_to_tell": 1}, "mean_difference": -0.0575, "mean_absolute_difference_as_percent_of_the_mean_size": 0.0, "mean_absolute_difference_in_changes_between_members_as_percent_of_their_mean_size": 17.6}}}, {"quantity": "shift of the named atom's line from the free molecule's, in eV", "methods_and_checks": ["Plane-wave PAW DFT in VASP 6.6.1, as the difference of total energies with and without a core hole, corrected on a surface for the hole's periodic images. Each functional takes the same structure, which r²SCAN+rVV10 in our DFT code relaxed, mostly from a learned potential's proposal. Each element's binding energies are tied to one measured line, so the functionals' agreement on their size shows little, and it's their changes between members that test them. The runs have a frozen core, and on our test molecules r²SCAN's 2p shifts of Al, Si, P and S were on average 6 to 7% larger than all-electron PySCF's, by up to 0.6 eV, and some metals' were off by as large a share or more. A small shift whose initial- and final-state parts nearly cancel can be off by a larger one. A member with unlike atoms of an element gives the sort that its note names. Unless the quantity names an element, that atom can be of another element from one member to the next, as the one that binds comes first. Outside metals each face has its own zero, its vacuum level, so a change of binding energy between faces includes that of their potentials, and spectra wouldn't show it as it stands. Members can differ in their site and coverage, and their own records have the known errors."], "members": [{"member": "H2S", "note": "2p3/2 of S in H2S, bonded to 2 H, and to Ir of the surface; counted from free H2S's S bonded to 2 H", "r²SCAN": -0.69, "RPBE": -0.93, "PBEsol": -0.71}, {"member": "MeSH", "note": "2p3/2 of S in MeSH, bonded to H and C, and to Ir of the surface; counted from free MeSH's S bonded to H and C; its sort is unchecked against measurements", "r²SCAN": -0.17, "RPBE": -0.37, "PBEsol": -0.19}, {"member": "EtSH", "note": "2p3/2 of S in EtSH, bonded to H and C, and to Ir of the surface; counted from free EtSH's S bonded to H and C; its sort is unchecked against measurements", "r²SCAN": -0.05, "RPBE": -0.23, "PBEsol": -0.05}, {"member": "BuSH", "note": "2p3/2 of S in BuSH, bonded to H and C, and to Ir of the surface; counted from free BuSH's S bonded to H and C; its sort is unchecked against measurements", "r²SCAN": 0.11, "RPBE": -0.07, "PBEsol": 0.11}], "agreement": {"margin": 0.1, "all methods": {"on_each_member's_sign": {"agree": 2, "disagree": 0, "too_close_to_tell": 2}, "on_each_pair's_order": {"agree": 6, "disagree": 0}}, "RPBE against r²SCAN": {"on_each_member's_sign": {"agree": 2, "disagree": 0, "too_close_to_tell": 2}, "on_each_pair's_order": {"agree": 6, "disagree": 0}, "mean_difference": -0.2, "mean_absolute_difference_as_percent_of_the_mean_size": 78.4, "mean_absolute_difference_in_changes_between_members_as_percent_of_their_mean_size": 7.9}, "PBEsol against r²SCAN": {"on_each_member's_sign": {"agree": 3, "disagree": 0, "too_close_to_tell": 1}, "on_each_pair's_order": {"agree": 6, "disagree": 0}, "mean_difference": -0.01, "mean_absolute_difference_as_percent_of_the_mean_size": 3.9, "mean_absolute_difference_in_changes_between_members_as_percent_of_their_mean_size": 3.2}}}, {"quantity": "shift from the substrate's own line, of a surface atom that the species has changed, in eV", "methods_and_checks": ["Plane-wave PAW DFT in VASP 6.6.1, as the difference of total energies with and without a core hole, corrected on a surface for the hole's periodic images. Each functional takes the same structure, which r²SCAN+rVV10 in our DFT code relaxed, mostly from a learned potential's proposal. Each element's binding energies are tied to one measured line, so the functionals' agreement on their size shows little, and it's their changes between members that test them. The runs have a frozen core, and on our test molecules r²SCAN's 2p shifts of Al, Si, P and S were on average 6 to 7% larger than all-electron PySCF's, by up to 0.6 eV, and some metals' were off by as large a share or more. A small shift whose initial- and final-state parts nearly cancel can be off by a larger one. A member with unlike atoms of an element gives the sort that its note names. Unless the quantity names an element, that atom can be of another element from one member to the next, as the one that binds comes first. Outside metals each face has its own zero, its vacuum level, so a change of binding energy between faces includes that of their potentials, and spectra wouldn't show it as it stands. Members can differ in their site and coverage, and their own records have the known errors."], "members": [{"member": "H2S", "note": "4f7/2 of surface Ir bonded to 9 Ir, and to S of the species", "r²SCAN": -0.12, "RPBE": -0.13, "PBEsol": -0.14}, {"member": "MeSH", "note": "4f7/2 of surface Ir bonded to 9 Ir, and to S of the species; its sort is unchecked against measurements", "r²SCAN": -0.11, "RPBE": -0.12, "PBEsol": -0.12}, {"member": "EtSH", "note": "4f7/2 of surface Ir bonded to 9 Ir, and to S of the species; its sort is unchecked against measurements", "r²SCAN": -0.12, "RPBE": -0.13, "PBEsol": -0.14}, {"member": "BuSH", "note": "4f7/2 of surface Ir bonded to 9 Ir, and to S of the species; its sort is unchecked against measurements", "r²SCAN": -0.12, "RPBE": -0.13, "PBEsol": -0.14}], "agreement": {"margin": 0.1, "all methods": {"on_each_member's_sign": {"agree": 4, "disagree": 0}, "on_each_pair's_order": {"agree": 0, "disagree": 0, "too_close_to_tell": 6}}, "RPBE against r²SCAN": {"on_each_member's_sign": {"agree": 4, "disagree": 0}, "on_each_pair's_order": {"agree": 0, "disagree": 0, "too_close_to_tell": 6}, "mean_difference": -0.01, "mean_absolute_difference_as_percent_of_the_mean_size": 8.5, "mean_absolute_difference_in_changes_between_members_as_percent_of_their_mean_size": null}, "PBEsol against r²SCAN": {"on_each_member's_sign": {"agree": 4, "disagree": 0}, "on_each_pair's_order": {"agree": 0, "disagree": 0, "too_close_to_tell": 6}, "mean_difference": -0.0175, "mean_absolute_difference_as_percent_of_the_mean_size": 14.9, "mean_absolute_difference_in_changes_between_members_as_percent_of_their_mean_size": null}}}, {"quantity": "C 1s binding energy from the Fermi level, in eV", "methods_and_checks": ["Plane-wave PAW DFT in VASP 6.6.1, as the difference of total energies with and without a core hole, corrected on a surface for the hole's periodic images. Each functional takes the same structure, which r²SCAN+rVV10 in our DFT code relaxed, mostly from a learned potential's proposal. Each element's binding energies are tied to one measured line, so the functionals' agreement on their size shows little, and it's their changes between members that test them. The runs have a frozen core, and on our test molecules r²SCAN's 2p shifts of Al, Si, P and S were on average 6 to 7% larger than all-electron PySCF's, by up to 0.6 eV, and some metals' were off by as large a share or more. A small shift whose initial- and final-state parts nearly cancel can be off by a larger one. A member with unlike atoms of an element gives the sort that its note names. Unless the quantity names an element, that atom can be of another element from one member to the next, as the one that binds comes first. Outside metals each face has its own zero, its vacuum level, so a change of binding energy between faces includes that of their potentials, and spectra wouldn't show it as it stands. Members can differ in their site and coverage, and their own records have the known errors."], "members": [{"member": "MeSH", "note": "1s of C in MeSH, bonded to 3 H and S; its sort is unchecked against measurements", "r²SCAN": 284.82, "RPBE": 284.82, "PBEsol": 284.74}, {"member": "EtSH", "note": "1s of C in EtSH, bonded to 2 H, C and S; its sort is unchecked against measurements", "r²SCAN": 284.9, "RPBE": 284.9, "PBEsol": 284.87}, {"member": "BuSH", "note": "1s of C in BuSH, bonded to 2 H, C and S; its sort is unchecked against measurements", "r²SCAN": 284.81, "RPBE": 284.8, "PBEsol": 284.77}], "agreement": {"margin": 0.1, "all methods": {"on_each_member's_sign": {"agree": 3, "disagree": 0}, "on_each_pair's_order": {"agree": 0, "disagree": 0, "too_close_to_tell": 3}}, "RPBE against r²SCAN": {"on_each_member's_sign": {"agree": 3, "disagree": 0}, "on_each_pair's_order": {"agree": 0, "disagree": 0, "too_close_to_tell": 3}, "mean_difference": -0.00333, "mean_absolute_difference_as_percent_of_the_mean_size": 0.0, "mean_absolute_difference_in_changes_between_members_as_percent_of_their_mean_size": null}, "PBEsol against r²SCAN": {"on_each_member's_sign": {"agree": 3, "disagree": 0}, "on_each_pair's_order": {"agree": 0, "disagree": 0, "too_close_to_tell": 3}, "mean_difference": -0.05, "mean_absolute_difference_as_percent_of_the_mean_size": 0.0, "mean_absolute_difference_in_changes_between_members_as_percent_of_their_mean_size": null}}}]}